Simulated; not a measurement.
{"formula": "Sr2NiPt", "space_group": "Amm2", "property": "electric field gradients and quadrupole couplings", "method": {"name": "r²SCAN", "program": "our DFT code", "known_error": "These runs use's own PAW data, which differ from the ground state's."}, "notes": ["The gradients are for atoms at rest. Vzz is the tensor's principal value of largest size. A coupling is the size of eQVzz/h, for the isotope's tabulated quadrupole moment Q (Stone, IAEA, INDC(NDS)-0833, 2021). A site's number counts its element's sites in the structure's order.", "Spin–orbit coupling is left out, which can move the gradients at and beside Pt. In our tests it moved some heavy elements' by next to nothing, and Bi's in Bi₂Se₃ by over half.", "We haven't compared a gradient at Pt with measurement, so the known error doesn't cover it."], "caution": "Some of these results are doubtful; see the notes after them.", "values": {"sites": {"Sr1": {"Vzz_1e21_V_per_m2": -5.13, "asymmetry": 0.13, "isotope": "87Sr", "quadrupole_coupling_size_MHz": 37.8, "highest_NQR_line_MHz": 6.29}, "Sr2": {"Vzz_1e21_V_per_m2": 4.54, "asymmetry": 0.3, "isotope": "87Sr", "quadrupole_coupling_size_MHz": 33.5, "highest_NQR_line_MHz": 5.54}, "Ni": {"Vzz_1e21_V_per_m2": 1.15, "asymmetry": 0.08, "isotope": "61Ni", "quadrupole_coupling_size_MHz": 4.51, "highest_NQR_line_MHz": 2.26}, "Pt": {"Vzz_1e21_V_per_m2": 13.2, "asymmetry": 0.65, "Vzz_axis": "along b"}}}, "structure": {"cell": {"a": 4.393, "b": 4.511, "c": 10.768}, "sites": [["Sr", "2a", 0, 0, 0], ["Sr", "2b", 0.5, 0, 0.2863], ["Ni", "2a", 0, 0, 0.6848], ["Pt", "2b", 0.5, 0, 0.5923]], "relaxed_in": "r²SCAN", "starting_structure": "a calculated one from the Alexandria database"}, "ground_state": {"method": "r²SCAN", "program": "our DFT code", "energy_above_hull_meV_per_atom": 80, "magnetic_order": "none"}, "notes_on_the_results": {"notes": ["By Löwdin's projections in our DFT code, Pt's d orbitals hold 9.14 electrons, and dxy + dx²−y² − (dxz + dyz)/2 − dz² is −0.09, with z along the axis of Vzz. These counts move charge from anions to cations, so they compare only between sites with like neighbours, and to about 0.03 electron. A positive imbalance makes Vzz more positive, but uneven p orbitals, which aren't counted, often outweigh it.", "The gradient at Pt is what is left of large parts that cancel.", "The gradient at Ni is less sure than the known error says. In our repeats of gradients over 0.3 × 10²¹ V/m² that passed our other checks, our DFT code's and VASP's sizes differed by over a quarter at 17 of 48 sites of Ni, against 4% of the sites of most other elements.", "At Sr1, Sr2 and Ni, a coarser mesh of k-points may change the gradient by up to a quarter, or by 0.04 × 10²¹ V/m² where it is small."]}, "run_times": {"this_property": ["Our DFT code, r²SCAN single point with electric field gradients (4 atoms, 9,438 k-points): 3.6 min on 4 vCPUs (Intel Xeon).", "Our DFT code, r²SCAN single point with electric field gradients on a coarser k-mesh as a check (4 atoms, 3,960 k-points): 2.9 min on 4 vCPUs (Intel Xeon).", "Our DFT code, r²SCAN single point (4 atoms, 2,048 k-points): 2.5 min on 4 vCPUs (Intel Xeon).", "Together these used 36 vCPU-minutes."]}}